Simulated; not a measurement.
{"formula": "K2Co(SO4)2·6H2O", "space_group": "P2_1/c", "property": "relaxed structure and formation energy", "method": {"name": "r²SCAN+U (U = 2.3 eV on Co)", "program": "dft", "known_error": "On oxides and halides with a U in our tests, it missed measured formation enthalpies by 0.03 eV per atom and volumes by 1% on average. Its competing phases and elements may have used one too. Put on one zero, their energies agreed within 0.13 meV per atom in nine of ten, but about one magnetic run in fifty ended in another state."}, "notes": ["A learned potential took the relaxation's first steps, and DFT finished it. No distortion of lower symmetry was looked for, except any that an order of spins or orbitals brings, so the crystal may be unstable against one.", "The hull is built from a list of measured and predicted phases of these elements, in the same method. Most of those were relaxed by a learned potential and then loosely by DFT, which in a few left the potential's cell as it was.", "The energies of the metals with a U, and of O₂, F₂ and Cl₂, each have a shift that is fitted to measured formation enthalpies.", "The formation energy leaves out zero-point energy, which matters with so much hydrogen.", "A label such as H1 counts that element's sites, in the structure's order.", "The formation energy is relative to bcc K, Co's fitted energy, H₂ molecules, orthorhombic S₈ and O₂'s fitted energy.", "Our list of phases has no other structure of this formula, so none was compared.", "In our tests on oxides, the gap in r²SCAN with a U missed measured ones by 0.5 eV on average, and was about as often too wide as too narrow.", "r²SCAN+U can choose the wrong magnetic order, or give one to a crystal that really has none."], "caution": "Some of these results are doubtful; see the notes after them.", "structure": {"cell": {"a": 6.156, "b": 12.103, "c": 8.994, "beta": 104}, "sites": [["K", "4e", 0.3399, 0.1607, 0.6346], ["Co", "2a", 0, 0, 0], ["H", "4e", -0.0088, 0.1929, 0.8567], ["H", "4e", 0.078, 0.6021, 0.7702], ["H", "4e", 0.0907, 0.1217, 0.2566], ["H", "4e", 0.3201, 0.0833, 0.2254], ["H", "4e", 0.3358, 0.563, 0.3915], ["H", "4e", 0.3346, 0.646, 0.5265], ["S", "4e", 0.2793, 0.6327, 0.0858], ["O", "4e", 0.0283, 0.118, 0.8287], ["O", "4e", 0.0551, 0.6694, 0.102], ["O", "4e", 0.1697, 0.1101, 0.1756], ["O", "4e", 0.2584, 0.5747, 0.9388], ["O", "4e", 0.2971, 0.57, 0.4908], ["O", "4e", 0.3815, 0.5565, 0.2131], ["O", "4e", 0.4289, 0.7301, 0.094]], "relaxed_in": "r²SCAN+U (U = 2.3 eV on Co)", "before_relaxation": {"source": "a measured one from the Crystallography Open Database", "space_group": "P2_1/c", "cell": {"a": 6.155, "b": 12.211, "c": 9.057, "beta": 104.82}, "sites": [["K", "4e", 0.3417, 0.1546, 0.6328], ["Co", "2a", 0, 0, 0], ["H", "4e", 0.001, 0.1936, 0.8546], ["H", "4e", 0.073, 0.6017, 0.769], ["H", "4e", 0.089, 0.1218, 0.2545], ["H", "4e", 0.316, 0.0916, 0.2202], ["H", "4e", 0.333, 0.5594, 0.3971], ["H", "4e", 0.337, 0.6444, 0.525], ["S", "4e", 0.2745, 0.6351, 0.0885], ["O", "4e", 0.0339, 0.1149, 0.8297], ["O", "4e", 0.0535, 0.6728, 0.1057], ["O", "4e", 0.1668, 0.1122, 0.1705], ["O", "4e", 0.2476, 0.5761, 0.9444], ["O", "4e", 0.2999, 0.5691, 0.4959], ["O", "4e", 0.381, 0.5609, 0.2151], ["O", "4e", 0.4244, 0.7298, 0.0926]]}}, "values": {"formation_energy_eV_per_atom": -1.433, "energy_above_hull_meV_per_atom": 0, "band_gap_eV": 4.03, "gap_is_direct": true, "least_direct_gap_eV": 4.03, "density_g_per_cm3": 2.23, "volume_Å3_per_atom": 10.49, "magnetic_order": "ferromagnetic", "kind_of_order_is_decided_in_this_method": false, "net_moment_μB_per_formula_unit": 3.0, "dimensions_of_bonding": 3, "is_polar": false, "nearest_neighbours_Å": {"H–O": 0.98, "S–O": 1.47, "Co–O": 2.03, "K–O": 2.72}, "neighbours": {"K": "8 O at 2.72 to 3.32 Å [2 more O at 3.73 Å]", "Co": "6 O (2 at 2.03 and 4 at 2.14 Å) [CoO₆ octahedron]", "H1, H2, H5 and H6": "1 O at 0.98 to 0.99 Å, facing 1 O at 1.67 to 1.75 Å (O–H···O 173 to 180°)", "H3 and H4": "1 O at 0.98 Å, facing 1 O at 1.81 to 1.82 Å (O–H···O 166 to 170°)", "S": "4 O (1 at 1.47 and 3 at 1.49 Å)", "O1 and O3": "2 H at 0.98 to 0.99 Å (105 to 107° apart), 1 Co at 2.14 Å and 1 K at 2.93 to 3.02 Å", "O2 and O6": "1 S at 1.49 Å and 1 K at 2.72 to 2.82 Å", "O4": "1 S at 1.47 Å and 2 K at 2.90 and 3.32 Å", "O5": "2 H at 0.98 Å (107° apart) and 1 Co at 2.03 Å", "O7": "1 S at 1.49 Å and 2 K at 2.84 and 2.89 Å"}, "shortest_distances_of_other_pairs_Å": {"K–S": 3.43}, "lowest_mixture_of_other_formulas": [{"formula": "CoSO4·6H2O", "space_group": "C2/c", "share_of_atoms": 0.774, "formation_energy_eV_per_atom": -1.221, "structure_is_from": "the Materials Project"}, {"formula": "K2SO4", "space_group": "Pnma", "share_of_atoms": 0.226, "formation_energy_eV_per_atom": -2.132, "structure_is_from": "the Materials Project"}], "energy_above_that_mixture_meV_per_atom": -6}, "measured": ["Measured at an unlisted temperature: a = 6.155 Å, b = 12.211 Å, c = 9.057 Å and β = 104.82° (Zeitschrift für Kristallographie, 1998; COD 6000414). The relaxed volume is 1.2% smaller. In the measured cell, the relaxed fractional coordinates put every atom within 0.12 Å of its measured place.", "Measured: density 2.22 g/cm³.", "Measured: density 2.22 g/cm³ (monoclinic, 298 K).", "Measured: volume 10.63 Å³/atom (diffraction).", "Measured: volume 10.61 Å³/atom (diffraction)."], "notes_on_the_results": {"notes": ["The lowest orders that were compared lie within 1 meV per magnetic atom of each other, so in this method the crystal would order only below about 10 K, if at all, unless other pairs of spins couple more strongly.", "The relaxed crystal is itself among the listed phases, one from the Materials Project, and the Materials Project or the COD lists a sample in its space group.", "The magnetic order is undecided, since the lowest states are too close to rank with confidence.", "Occupations of the d shells' natural orbitals, out of 1 for each spin, with U = 2.3 eV on Co: Co, majority 1.00 × 5 and minority 1.00 × 2, 0.11, 0.09, 0.02.", "The electrons with a U may settle in several states, and this is the lowest that a search found in this cell.", "The band gap is direct, at the zone-boundary point k = (0.5, 0, 0). Both edges of the gap belong to the minority spin. The conduction bands are as low at the zone-boundary point k = (0, 0.5, 0.5), to within 0.01 eV. Here k is in the reciprocal axes of the conventional cell."]}, "run_times": {"relaxation_and_ground_state": ["The learned potential PET-OMat, first guess at the structure, which DFT may not use (62 atoms): 15 s on 4 vCPUs (Intel Xeon).", "r²SCAN+U single point, 15 runs: from 8 s (62 atoms, 20 k-points, light settings) to 2.0 min (62 atoms, 60 k-points, spin-polarised) on 16 vCPUs, summing to 8.1 min.", "r²SCAN+U search for the lowest filling of the orbitals, 2 runs (62 atoms, 6 k-points, spin-polarised, light settings): 38 s to 8.0 min each on 16 vCPUs.", "r²SCAN+U relaxation (62 atoms, 20 k-points, spin-polarised, 7 steps): 53 s on 16 vCPUs (AMD EPYC).", "r²SCAN+U single point with band energies, 2 runs (62 atoms, 60 k-points, spin-polarised): 64 s (bands at 39 k-points) and 2.1 min (bands at 70 k-points) on 16 vCPUs (AMD EPYC).", "Together these used 5.6 vCPU-hours."]}}